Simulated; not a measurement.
{"formula": "C11H15Cl6NO3", "space_group": "P2_1", "property": "orbital make-up of the electronic states", "method": {"name": "r²SCAN+rVV10, with Löwdin's projections of the states", "program": "our DFT code", "known_error": "In our tests on 61 crystals, our DFT code and VASP agreed within 0.05 eV on a centre and 1 point on a share nine times in ten, but another choice of orbitals often changes a share by 10 to 60% of itself, and typically moves a centre by 0.1 eV, or by 0.3 for an early metal's d and 0.7 for a metal's p."}, "notes": ["Our DFT code projects the states on free atoms' orbitals, made orthogonal by Löwdin's method, and our own script averages over energy, so counts and shares are approximate.", "A shell's centre is the mean energy of the middle 80% of its filled states, over all its element's atoms, and its marks are the means around their 10% and 90% points. Its count includes its share of the bonds, so a formally empty shell has one too.", "Energies are from the valence-band top, and states are counted down to −12 eV. A shell may have gaps between its marks, so its centre is a mean and needn't be a level. Weight in a distant band can pull a mark far out, and the centre too.", "The shares of the highest filled and the lowest empty state are means over any states that are degenerate with them. Those within 0.3 eV can differ, since a flatter band nearby can outweigh that state.", "The remaining notes are on the crystal's structure and ground state.", "In a crystal of molecules, the gap in r²SCAN+rVV10 was typically 35 to 45% narrower than by G₀W₀ in our tests."], "caution": "Some of these results are doubtful; see the notes after them.", "values": {"filled_shells": {"C 2p": {"electrons_per_atom": 2.6, "centre_eV": -4.71, "lower_mark_eV": -8.4, "upper_mark_eV": -2.2}, "H 1s": {"electrons_per_atom": 0.7, "centre_eV": -4.88, "lower_mark_eV": -10.2, "upper_mark_eV": -2.3}, "O 2p": {"electrons_per_atom": 4.7, "centre_eV": -3.37, "lower_mark_eV": -7.8, "upper_mark_eV": -0.5}, "N 2p": {"electrons_per_atom": 3.8, "centre_eV": -5.09, "lower_mark_eV": -9.6, "upper_mark_eV": -0.4}, "Cl 3p": {"electrons_per_atom": 5.1, "centre_eV": -2.57, "lower_mark_eV": -6.4, "upper_mark_eV": -1.2}}, "shares_within_0.3_eV_of_the_valence_band_top_percent": {"O 2p": 55, "N 2p": 25, "C 2p": 13, "Cl 3p": 2, "H 1s": 2, "the rest": 4}, "shares_within_0.3_eV_of_the_conduction_band_bottom_percent": {"Cl 3p": 40, "C 2p": 18, "H 1s": 1, "the rest": 40}, "shares_of_the_highest_filled_state_percent": {"O 2p": 54, "N 2p": 26, "C 2p": 14, "Cl 3p": 1, "H 1s": 1, "the rest": 3}, "shares_of_the_lowest_empty_state_percent": {"Cl 3p": 41, "C 2p": 17, "H 1s": 1, "the rest": 41}}, "structure": {"cell": {"a": 5.739, "b": 11.057, "c": 13.085, "beta": 98.55}, "sites": [["C", "2a", 0.0207, 0, 0.1849], ["C", "2a", 0.0328, 0.6712, 0.9472], ["C", "2a", 0.0409, 0.6339, 0.8341], ["C", "2a", 0.1167, 0.2158, 0.2406], ["C", "2a", 0.2633, 0.6528, 0.0168], ["C", "2a", 0.2949, 0.6064, 0.4464], ["C", "2a", 0.359, 0.6472, 0.342], ["C", "2a", 0.3914, 0.964, 0.8682], ["C", "2a", 0.4422, 0.5395, 0.283], ["C", "2a", 0.4552, 0.2466, 0.644], ["C", "2a", 0.4837, 0.5713, 0.1736], ["H", "2a", -0.002, 0.2689, 0.0534], ["H", "2a", 0.0556, 0.3085, 0.2271], ["H", "2a", 0.1139, 0.1287, 0.0222], ["H", "2a", 0.1091, 0.1922, 0.3207], ["H", "2a", 0.1125, 0.5543, 0.1206], ["H", "2a", 0.2229, 0.6421, 0.8188], ["H", "2a", 0.194, 0.6829, 0.2996], ["H", "2a", 0.2993, 0.2112, 0.2269], ["H", "2a", 0.3156, 0.4654, 0.2778], ["H", "2a", 0.285, 0.2102, 0.6093], ["H", "2a", 0.3921, 0.0059, 0.6744], ["H", "2a", 0.4001, 0.149, 0.8275], ["H", "2a", 0.4363, 0.2856, 0.7186], ["H", "2a", 0.4675, 0.8002, 0.924], ["H", "2a", 0.497, 0.8199, 0.4043], ["O", "2a", 0.1826, 0.964, 0.877], ["O", "2a", 0.4515, 0.6909, 0.992], ["O", "2a", 0.4649, 0.3722, 0.1112], ["N", "2a", 0.262, 0.5978, 0.1078], ["Cl", "2a", 0.0131, 0.4582, 0.6859], ["Cl", "2a", 0.0783, 0.4876, 0.4287], ["Cl", "2a", 0.1719, 0.4053, 0.9005], ["Cl", "2a", 0.1692, 0.7291, 0.5092], ["Cl", "2a", 0.3154, 0.968, 0.1647], ["Cl", "2a", 0.4554, 0.0528, 0.469]], "relaxed_in": "r²SCAN+rVV10", "starting_structure": "a measured one from the Crystallography Open Database"}, "ground_state": {"method": "r²SCAN+rVV10", "program": "our DFT code", "energy_above_hull_meV_per_atom": 224, "magnetic_order": "none"}, "notes_on_the_results": {"notes": ["What a shell has below the lowest energy that is counted, as in the 2s bands of N, O and F, is left out, so its count can be short. That limit may run through a band here, so the marks and centres of H 1s may depend on it.", "The rest of the states lies in shells that aren't named, such as most elements' outer s, or in no orbital, as between the atoms. At the conduction-band bottom it is so large that the named shells are a poor description.", "The remaining notes are on the crystal's structure and ground state.", "Its volume ends 6% smaller than in the measured structure from which it began. The calculation leaves out thermal and zero-point expansion."]}, "run_times": {"this_property": ["Our DFT code, r²SCAN+rVV10 single point with density of states (72 atoms, 45 k-points, 250-point k-mesh for the density of states): 3.4 min on 16 vCPUs (AMD EPYC)."]}}